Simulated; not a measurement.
{"formula": "MgCl2·H2O", "space_group": "Pnma", "property": "dielectric response", "method": {"name": "r²SCAN perturbation theory for the field, and r²SCAN+rVV10 finite displacements for the vibrations, at 0 K", "program": "dft"}, "notes": ["Harmonic stretches of bonds to H lie several per cent above the real ones.", "Any group that turns in the real crystal, and would add to the static permittivity, is held here in one orientation.", "The indices and the reflectance, at normal incidence, hold well below the gap and above the vibrations, and the polarisability is by Clausius and Mossotti's relation. A single permittivity is a mean over directions, and the single index and the reflectance follow from the mean electronic permittivity. The principal indices are listed lowest first, and the birefringence is their spread.", "Tensors have x along a and y in the plane of a and b, and a Born tensor is that of the atom at its site's listed position, with a row for each direction of the field. An element's sites are numbered in the structure's order.", "The listed frequencies are harmonic, at Γ and transverse, with each degenerate set given once. Stability away from Γ wasn't calculated.", "The remaining notes are on the crystal's structure and ground state.", "The gap in r²SCAN+rVV10 is typically 20 to 30% too narrow, by our tests."], "structure": {"cell": {"a": 8.827, "b": 3.61, "c": 11.238}, "sites": [["Mg", "4c", 0.1839, 0.25, 0.0216], ["O", "4c", 0.3357, 0.25, 0.1531], ["H", "4c", 0.3106, 0.25, 0.2373], ["H", "4c", 0.4452, 0.25, 0.1447], ["Cl", "4c", 0.1873, 0.25, 0.4098], ["Cl", "4c", 0.4672, 0.25, 0.627]], "relaxed_in": "r²SCAN+rVV10", "starting_structure": "a measured one from the Crystallography Open Database"}, "values": {"static_permittivity": 5.78, "electronic_permittivity": 2.57, "ionic_permittivity": 3.2, "refractive_index": 1.6, "principal_refractive_indices": [1.592, 1.599, 1.62], "birefringence": 0.028, "reflectance_below_the_gap": 0.054, "electronic_polarisability_Å3_per_formula_unit": 7.35, "static_permittivity_tensor": [[4.84, 0, 0], [0, 8.5, 0], [0, 0, 3.98]], "electronic_permittivity_tensor": [[2.63, 0, 0], [0, 2.56, 0], [0, 0, 2.53]], "born_charges_e": [{"site": "Mg", "mean": 2.06, "tensor": [[2.03, 0, 0], [0, 2.3, 0], [-0.05, 0, 1.85]]}, {"site": "O", "mean": -1.15, "tensor": [[-1.35, 0, 0.09], [0, -0.79, 0], [0.07, 0, -1.32]]}, {"site": "H1", "mean": 0.58, "tensor": [[0.44, 0, -0.23], [0, 0.38, 0], [-0.24, 0, 0.94]]}, {"site": "H2", "mean": 0.61, "tensor": [[1.06, 0, -0.21], [0, 0.36, 0], [-0.2, 0, 0.4]]}, {"site": "Cl1", "mean": -1.07, "tensor": [[-1.16, 0, -0.19], [0, -1.08, 0], [-0.18, 0, -0.97]]}, {"site": "Cl2", "mean": -1.03, "tensor": [[-1.01, 0, 0.01], [0, -1.16, 0], [-0.03, 0, -0.9]]}], "infrared_active_frequencies_cm-1": [53, 93, 102, 131, 142, 147, 173, 212, 224, 225, 243, 246, 250, 303, 310, 327, 396, 467, 476, 604, 630, 1608, 1619, 3563, 3588, 3617, 3650], "permittivity_that_each_adds": [0.0, 0.01, 0.61, 0.0, 0.13, 0.05, 0.0, 0.13, 0.01, 0.32, 0.47, 0.15, 0.1, 0.75, 0.13, 0.1, 0.02, 0.04, 0.03, 0.05, 0.06, 0.0, 0.01, 0.01, 0.0, 0.02, 0.01], "other_optical_frequencies_cm-1": [33, 53, 66, 72, 103, 109, 113, 115, 121, 139, 144, 153, 155, 157, 172, 188, 198, 216, 218, 235, 241, 244, 248, 249, 299, 302, 306, 306, 313, 402, 404, 406, 470, 472, 624, 643, 1614, 1628, 3570, 3575, 3615, 3659], "highest_polar_longitudinal_frequency_cm-1": 3668}, "ground_state": {"method": "r²SCAN+rVV10", "program": "dft", "energy_above_hull_meV_per_atom": 0, "magnetic_order": "none"}, "notes_on_the_results": {"notes": ["Of the 3.20 that the ions add to the mean permittivity, 0.75 comes from the vibration at 303 cm⁻¹ (kinetic energy 91% H), 0.61 from that at 102 cm⁻¹ (81% O and 13% Cl) and 0.47 from that at 243 cm⁻¹ (70% Mg and 24% Cl). The polar vibrations' mean frequency, weighted by what each adds and taken over inverse squares, is 179 cm⁻¹.", "The lowest optical vibration's kinetic energy is 63% Cl, 23% Mg and 13% O, and the highest one's 92% H.", "The structure's symmetry forbids piezoelectricity."], "on_the_method": {"known_error": "In our tests against measurements, in r²SCAN, electronic permittivities of main-group and closed-shell compounds were typically 4% too high (65 crystals), and static ones under 20 were 4% off (85, mostly measured at room temperature), but no tested crystal was molecular or hydrogen-bonded."}}, "run_times": {"this_property": ["r²SCAN+rVV10 finite-difference Γ-point phonons with their ground state (24 atoms, 32 k-points): 1.7 min on 16 vCPUs (AMD EPYC).", "r²SCAN DFPT permittivity and Born charges with their ground state (24 atoms, 32 k-points, further k-points of its own for the field's response): 19 s on 16 vCPUs (AMD EPYC).", "Together these used 33 vCPU-minutes."]}}